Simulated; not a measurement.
{"formula": "Ba2Rh3AgBi4", "space_group": "P-4m2", "property": "optical response and colour of a metal", "method": {"name": "r²SCAN+rVV10", "program": "dft", "known_error": "In our tests on 21 metals, its reflectance near 633 nm missed the measured one by 4 percentage points in the median, but by 19 to 28 in copper, TiN and AuAl₂, and in an earlier test by 38 in VN."}, "notes": ["The spectrum is that of independent particles, without local fields or spin–orbit coupling. The free electrons' damping isn't calculated, but taken as 0.1 eV. The transitions between bands are smeared by 0.1 eV, and their lifetimes, which would smooth peaks and dips, are left out.", "A reflectance is a flat surface's at normal incidence, and the colour is that of its mirror reflection in daylight. They and ε are means over polarisations. The film is free-standing and has that mean ε, and the sunlight is AM1.5G. The sphere is far smaller than the wavelength, and a value for a range is a mean over photon energy. The dip is the lowest clear local minimum from 390 to 750 nm, and its place is only rough.", "The lowest plasmon is taken as the first energy at which ε₁ rises through zero with an ε₂ under 2, or under 5 if that zero is sharp. The strongest peak of energy loss can lie far higher. Over 8 eV ε₁ often grazes zero, so the plasmon can be many eV wide, and another zero could have counted. Its energy hasn't been tested against measurement."], "values": {"unscreened_plasma_energy_of_free_electrons_eV": 3.74, "least_unscreened_plasma_energy_over_polarisations_eV": 2.71, "polarisation_of_plasmon_and_onset": "across c", "lowest_plasmon_eV": 10.9, "interband_onset_eV": null, "reflectance_percent": {"450 nm": 30, "550 nm": 42, "633 nm": 49, "650 nm": 51}, "permittivity_at_633_nm": {"ε1": -3.1, "ε2": 9.0}, "dip_in_reflectance": {"wavelength_nm": 480, "reflectance_percent": 29}, "interband_ε2": {"0.5 eV": 56, "0.75 eV": 42, "1 eV": 25, "1.25 eV": 22, "1.5 eV": 14, "2 eV": 8.6, "3 eV": 7.9, "5 eV": 7.2}, "plasmonic_quality_−ε1/ε2_at_633_nm": 0.34, "colour_CIELAB": {"L*": 70, "a*": 5, "b*": 15, "C*": 15}, "sunlight_absorbed_by_an_opaque_piece_percent": 45, "daylight_through_a_10_nm_film_percent": 49, "width_of_hyperbolic_range_eV": 0.0, "absorption_of_a_small_sphere_in_water_um2_per_um3": {"400 to 700 nm": 24, "700 to 1350 nm": 7.9}, "mean_interband_ε2_from_800_to_2500_nm": 30}, "structure": {"cell": {"a": 4.879, "c": 10.718}, "sites": [["Ba", "2g", 0, 0.5, 0.2468], ["Rh", "1a", 0, 0, 0], ["Rh", "2g", 0, 0.5, 0.6167], ["Ag", "1b", 0.5, 0.5, 0], ["Bi", "1c", 0.5, 0.5, 0.5], ["Bi", "1d", 0, 0, 0.5], ["Bi", "2g", 0, 0.5, 0.8682]], "relaxed_in": "r²SCAN+rVV10", "starting_structure": "a calculated one from the Alexandria database"}, "ground_state": {"method": "r²SCAN+rVV10", "program": "dft", "energy_above_hull_meV_per_atom": 60, "magnetic_order": "none"}, "notes_on_the_results": {"notes": ["The free electrons' plasma energy is 3.74 eV (4.2 across c and 2.7 along c). The plasmon is given for light polarised across c, where the crystal conducts best. That polarisation's ε₁ first rises through zero at 2.23 eV, but with an ε₂ of 7.6 that is too damped to count as a plasmon. The lowest zero that is sharp, or has little loss, is the plasmon at 10.90 eV. By axis, the lowest plasmons are: none under 8 eV (a zero at 2.23 eV is too damped) across c and 2.47 eV along c.", "Up to 8 eV, the mean ε₂ of the transitions between bands has a local peak of 9.4 at 3.9 eV. For light polarised across c, the ε₂ of the transitions between bands is already over 1 at 0.3 eV, the lowest energy that is looked at, so no onset is given. A clear window, in which it stays under 1 just above the plasmon, is looked for only where the plasmon lies under 5 eV.", "At 633 nm, depending on the polarisation, it reflects 46% across c and 56% along c, a contrast of 10 points.", "Between 0.5 and 5 eV, a small sphere of it in water absorbs with its most prominent peak at 2.35 eV, where its cross-section for each volume is 34 μm² per μm³ and ε is −2.4 + 4.4i for the polarisation that absorbs most. By 5 eV that cross-section has risen further, to 59. The sphere's plasmon needs ε₁ near −3.5 and a small ε₂.", "From 4.88 eV to 6.15 eV, ε₁ is negative for one polarisation and positive for another, and that is the widest of several such stretches. But to count as hyperbolic it has to be larger in size than ε₂ in both, and no such range is 0.05 eV wide. Within that stretch it comes nearest at 5.87 eV, where ε is −1.4 + 7.3i across c and 1.5 + 7.7i along c."]}, "run_times": {"this_property": ["r²SCAN+rVV10 single point with independent-particle optics (10 atoms, 256 k-points, 128-point k-mesh for the optics, 174 bands, k·p interpolation between the k-points): 2.1 min on 4 vCPUs (AMD EPYC)."]}}